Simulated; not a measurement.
{"formula": "VWRh6", "space_group": "P-6m2", "property": "optical response and colour of a metal", "method": {"name": "r²SCAN", "program": "dft", "known_error": "In our tests on 21 metals, its reflectance near 633 nm missed the measured one by 4 percentage points in the median, but by 19 to 28 in copper, TiN and AuAl₂, and in an earlier test by 38 in VN."}, "notes": ["The spectrum is that of independent particles, without local fields or spin–orbit coupling. The free electrons' damping isn't calculated, but taken as 0.1 eV. The transitions between bands are smeared by 0.1 eV, and their lifetimes, which would smooth peaks and dips, are left out.", "A reflectance is a flat surface's at normal incidence, and the colour is that of its mirror reflection in daylight. They and ε are means over polarisations. The film is free-standing and has that mean ε, and the sunlight is AM1.5G. The sphere is far smaller than the wavelength, and a value for a range is a mean over photon energy.", "The lowest plasmon is taken as the first energy at which ε₁ rises through zero with an ε₂ under 2, or under 5 if that zero is sharp. The strongest peak of energy loss can lie far higher. Over 8 eV ε₁ often grazes zero, so the plasmon can be many eV wide, and another zero could have counted. Its energy hasn't been tested against measurement."], "values": {"unscreened_plasma_energy_of_free_electrons_eV": 4.77, "least_unscreened_plasma_energy_over_polarisations_eV": 4.64, "polarisation_of_plasmon_and_onset": "none, as they are those of the mean ε", "lowest_plasmon_eV": 9.99, "interband_onset_eV": null, "reflectance_percent": {"450 nm": 71, "550 nm": 70, "633 nm": 67, "650 nm": 66}, "permittivity_at_633_nm": {"ε1": 14, "ε2": 58}, "interband_ε2": {"0.5 eV": 54, "0.75 eV": 47, "1 eV": 36, "1.25 eV": 39, "1.5 eV": 48, "2 eV": 58, "3 eV": 33, "5 eV": 8.8}, "colour_CIELAB": {"L*": 87, "a*": -1, "b*": -1, "C*": 1}, "sunlight_absorbed_by_an_opaque_piece_percent": 33, "daylight_through_a_10_nm_film_percent": 6, "width_of_hyperbolic_range_eV": 0.0, "absorption_of_a_small_sphere_in_water_um2_per_um3": {"400 to 700 nm": 5.2, "700 to 1350 nm": 2.3}, "mean_interband_ε2_from_800_to_2500_nm": 43}, "structure": {"cell": {"a": 5.427, "c": 4.31}, "sites": [["V", "1a", 0, 0, 0], ["W", "1d", "1/3", "2/3", 0.5], ["Rh", "3j", 0.5005, 0.4995, 0], ["Rh", "3k", 0.8345, 0.1655, 0.5]], "relaxed_in": "r²SCAN", "starting_structure": "a calculated one from the Open Quantum Materials Database"}, "ground_state": {"method": "r²SCAN", "program": "dft", "energy_above_hull_meV_per_atom": 0, "magnetic_order": "none"}, "notes_on_the_results": {"notes": ["The free electrons' plasma energy is 4.77 eV (4.6 across c and 5.0 along c). The mean ε₁ first rises through zero at 0.82 eV, but with an ε₂ of 47 that is too damped to count as a plasmon. The lowest zero that is sharp, or has little loss, is the plasmon at 9.99 eV.", "Up to 8 eV, the mean ε₂ of the transitions between bands has a local peak of 62 at 2.1 eV. It is already over 1 at 0.3 eV, the lowest energy that is looked at, so no onset is given. A clear window, in which it stays under 1 just above the plasmon, is looked for only where the plasmon lies under 5 eV.", "At 633 nm, depending on the polarisation, it reflects 65% across c and 70% along c, a contrast of 5 points.", "The absorption of a small sphere of it in water has no strong, clear peak between 0.5 and 5 eV, but rises to 43 μm² per μm³ by 5 eV. The sphere's plasmon needs ε₁ near −3.5 and a small ε₂.", "From 0.71 eV to 0.88 eV, ε₁ is negative for one polarisation and positive for another, and that is the widest of several such stretches. But to count as hyperbolic it has to be larger in size than ε₂ in both, and no such range is 0.05 eV wide. Within that stretch it comes nearest at 0.85 eV, where ε is 5.5 + 48i across c and −4.6 + 36i along c."]}, "run_times": {"this_property": ["r²SCAN single point with independent-particle optics (8 atoms, 640 k-points, 141 bands, k·p interpolation between the k-points): 88 s on 4 vCPUs (Intel Xeon)."]}}